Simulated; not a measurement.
{"formula": "Nb2Pd3Cu", "space_group": "P4/mmm", "property": "relaxed structure and formation energy", "method": {"name": "r²SCAN", "program": "dft", "known_error": "On alloys and other crystals with few anions or none in our tests, it missed measured formation enthalpies by 0.05 eV per atom and volumes by 1.5% on average. Its competing phases and elements may have used any of our builds. Put on one zero, their energies agreed within 0.13 meV per atom in nine of ten, but about one magnetic run in fifty ended in another state."}, "notes": ["A learned potential took the relaxation's first steps, and DFT finished it. No distortion of lower symmetry was looked for, except any that an order of spins or orbitals brings, so the crystal may be unstable against one.", "The hull is built from a list of measured and predicted phases of these elements, in the same method. Most of those were relaxed by a learned potential and then loosely by DFT, which in a few left the potential's cell as it was.", "In our tests the cohesive energies of 22 transition metals missed by 0.4 eV per atom on average, and a compound carries its elements' errors in proportion.", "The states at the Fermi level are averaged over about 0.1 eV.", "A label such as Pd1 counts that element's sites, in the structure's order.", "The formation energy is relative to bcc Nb, fcc Pd (ferromagnetic in r²SCAN, unlike the real metal; the moments lower that metal by about 10 meV per Pd atom) and fcc Cu.", "Our list of phases has no other structure of this formula, so none was compared."], "structure": {"cell": {"a": 2.823, "c": 11.423}, "sites": [["Nb", "2g", 0, 0, 0.1781], ["Pd", "1c", 0.5, 0.5, 0], ["Pd", "2h", 0.5, 0.5, 0.3501], ["Cu", "1b", 0, 0, 0.5]], "relaxed_in": "r²SCAN", "before_relaxation": {"source": "a calculated one from the Alexandria database", "space_group": "P4/mmm", "cell": {"a": 2.855, "c": 11.506}, "sites": [["Nb", "2g", 0, 0, 0.1782], ["Pd", "1c", 0.5, 0.5, 0], ["Pd", "2h", 0.5, 0.5, 0.3484], ["Cu", "1b", 0, 0, 0.5]]}}, "values": {"formation_energy_eV_per_atom": -0.263, "energy_above_hull_meV_per_atom": 69, "cohesive_energy_eV_per_atom": 5.11, "band_gap_eV": 0.0, "states_at_fermi_level_per_eV_per_atom": 0.74, "unenhanced_sommerfeld_coefficient_mJ_per_K2_per_mol_of_atoms": 1.75, "density_g_per_cm3": 10.37, "volume_Å3_per_atom": 15.17, "magnetic_order": "none", "dimensions_of_bonding": 3, "is_polar": false, "nearest_neighbours_Å": {"Pd–Cu": 2.63, "Nb–Pd": 2.8, "Pd–Pd": 2.82}, "neighbours": {"Nb": "8 Pd (4 at 2.80 and 4 at 2.85 Å) and 4 Nb at 2.82 Å [cuboctahedron]", "Pd1": "4 Pd at 2.82 Å and 8 Nb at 2.85 Å [cuboctahedron]", "Pd2": "4 Cu at 2.63 Å, 4 Nb at 2.80 Å and 4 Pd at 2.82 Å [cuboctahedron]", "Cu": "8 Pd at 2.63 Å and 4 Cu at 2.82 Å [cuboctahedron]"}, "shortest_distances_of_other_pairs_Å": {"Nb–Cu": 3.68}, "lowest_mixture_of_other_formulas": [{"formula": "NbPd2", "space_group": "Immm", "share_of_atoms": 0.667, "formation_energy_eV_per_atom": -0.436, "structure_is_from": "the Materials Project"}, {"formula": "Nb2Pd", "space_group": "Fmmm", "share_of_atoms": 0.167, "formation_energy_eV_per_atom": -0.244, "structure_is_from": "the Materials Project"}, {"formula": "Cu", "share_of_atoms": 0.167}], "energy_above_that_mixture_meV_per_atom": 69}, "notes_on_the_results": {"notes": ["No lower state came from starting with parallel or opposed spins."]}, "run_times": {"relaxation_and_ground_state": ["The learned potential PET-MAD, first guess at the structure, which DFT may not use (6 atoms): 14 s on 4 vCPUs (AMD EPYC).", "r²SCAN single point, 12 runs: from 7 s (6 atoms, 324 k-points, light settings) to 34 s (12 atoms, 200 k-points, spin-polarised, light settings) on 4 vCPUs (AMD EPYC), summing to 3.1 min.", "r²SCAN relaxation (6 atoms, 392 k-points, 6 steps): 15 s on 4 vCPUs (AMD EPYC).", "r²SCAN relaxation (6 atoms, 972 k-points, 5 steps): 9 s on 16 vCPUs (AMD EPYC).", "r²SCAN single point with band energies (6 atoms, 484 k-points, bands at 241 k-points): 20 s on 4 vCPUs (AMD EPYC).", "Together these used 18 vCPU-minutes."]}}